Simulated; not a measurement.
{"formula": "Ba3Ge2", "space_group": "P4/mbm", "property": "relaxed structure and formation energy", "method": {"name": "r²SCAN", "program": "dft", "known_error": "On alloys and other crystals with few anions or none in our tests, it missed measured formation enthalpies by 0.05 eV per atom and volumes by 1.5% on average. Its competing phases and elements may have used any of our builds. Put on one zero, their energies agreed within 0.13 meV per atom in nine of ten, but about one magnetic run in fifty ended in another state."}, "notes": ["A learned potential took the relaxation's first steps, and DFT finished it. No distortion of lower symmetry was looked for, except any that an order of spins or orbitals brings, so the crystal may be unstable against one.", "The states at the Fermi level are averaged over about 0.1 eV.", "A label such as Ba1 counts that element's sites, in the structure's order.", "The formation energy is relative to bcc Ba and diamond Ge."], "structure": {"cell": {"a": 8.438, "c": 5.211}, "sites": [["Ba", "2a", 0, 0, 0], ["Ba", "4h", 0.1658, 0.6658, 0.5], ["Ge", "4g", 0.3947, 0.8947, 0]], "relaxed_in": "r²SCAN", "before_relaxation": {"source": "a calculated one from the Alexandria database", "space_group": "P4/mbm", "cell": {"a": 8.545, "c": 5.169}, "sites": [["Ba", "2a", 0, 0, 0], ["Ba", "4h", 0.1668, 0.6668, 0.5], ["Ge", "4g", 0.3938, 0.8938, 0]]}}, "values": {"formation_energy_eV_per_atom": -0.608, "cohesive_energy_eV_per_atom": 3.38, "band_gap_eV": 0.0, "states_at_fermi_level_per_eV_per_atom": 0.7, "unenhanced_sommerfeld_coefficient_mJ_per_K2_per_mol_of_atoms": 1.64, "density_g_per_cm3": 4.99, "volume_Å3_per_atom": 37.1, "magnetic_order": "antiferromagnetic", "kind_of_order_is_decided_in_this_method": true, "net_moment_μB_per_formula_unit": 0.0, "dimensions_of_bonding": 3, "is_polar": false, "nearest_neighbours_Å": {"Ge–Ge": 2.51, "Ba–Ge": 3.45}, "neighbours": {"Ba1": "4 Ge at 3.45 Å and 8 Ba at 4.09 Å", "Ba2": "6 Ge (4 at 3.50 and 2 at 3.78 Å) and 9 Ba (1 at 3.96, 4 at 4.09 and 4 at 4.45 Å)", "Ge": "1 Ge at 2.51 Å and 8 Ba (2 at 3.45, 4 at 3.50 and 2 at 3.78 Å)"}, "energy_above_hull_meV_per_atom": null}, "notes_on_the_results": {"notes": ["The energy above the hull has no value, since the competing phases weren't searched for spins that no one atom holds, which could lower them too. Nor were the elements, so the formation energy may be too low. The crystal's state without spin lies at least 84 meV per atom above the hull, by our list of measured and predicted phases in the same method, and perhaps much more. Another structure of this formula, one built by analogy with a form of Ba₃Sn₂, in space group P4_32_12, lies 76 meV per atom below the crystal's state without spin.", "The spin density's absolute value adds up to 0.71 μB per formula unit, and the moments within atomic spheres, without their signs, to 0.05. Before it's relaxed, this state lies 20 meV per atom below the one without spin. DFT often gives a metal weak moments that the real one lacks, so this one's may not be real.", "The lowest ferromagnetic state lies 18.5 meV per atom above this one, with the full k-points and before either is relaxed."]}, "run_times": {"relaxation_and_ground_state": ["The learned potential PET-MAD, first guess at the structure, which DFT may not use (10 atoms): 11 s on 4 vCPUs (AMD EPYC).", "r²SCAN single point, 3 runs (10 atoms): from 13 s (90 k-points, light settings) to 43 s (90 k-points, spin-polarised, light settings) on 4 vCPUs (Intel Xeon), summing to 78 s.", "r²SCAN relaxation, 2 runs (10 atoms): 8 s (108 k-points, 6 steps) and 8 s (250 k-points, 3 steps) on 16 vCPUs (AMD EPYC).", "r²SCAN single point, 20 runs: from 9 s (10 atoms, 64 k-points, light settings) to 5.0 min (20 atoms, 32 k-points, spin-polarised, light settings) on 4 vCPUs (Intel Xeon), summing to 31 min.", "r²SCAN relaxation (20 atoms, 126 k-points, spin-polarised, 4 steps): 6.4 min on 16 vCPUs (Intel Xeon).", "r²SCAN single point with band energies (20 atoms, 126 k-points, bands at 70 k-points, spin-polarised): 2.6 min on 16 vCPUs (Intel Xeon).", "Together these used 4.6 vCPU-hours."]}}